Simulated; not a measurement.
{"formula": "LaCuO3", "space_group": "Pm-3m", "property": "orbital make-up of the electronic states", "method": {"name": "r²SCAN, with Löwdin's projections of the states", "program": "our DFT code", "known_error": "In our tests on 61 crystals, our DFT code and VASP agreed within 0.05 eV on a centre and 1 point on a share nine times in ten, but another choice of orbitals often changes a share by 10 to 60% of itself, and typically moves a centre by 0.1 eV, or by 0.3 for an early metal's d and 0.7 for a metal's p."}, "notes": ["Our DFT code projects the states on free atoms' orbitals, made orthogonal by Löwdin's method, and our own script averages over energy, so counts and shares are approximate.", "A shell's centre is the mean energy of the middle 80% of its filled states, over all its element's atoms, and its marks are the means around their 10% and 90% points. Its count includes its share of the bonds, so a formally empty shell has one too.", "What a shell has below the lowest energy that is counted, as in the 2s bands of N, O and F, is left out, so its count can be short.", "Energies are from the valence-band top, and states are counted down to −12 eV. A shell may have gaps between its marks, so its centre is a mean and needn't be a level. Weight in a distant band can pull a mark far out, and the centre too.", "The shares of the highest filled and the lowest empty state are means over any states that are degenerate with them. Those within 0.3 eV can differ, since a flatter band nearby can outweigh that state.", "The rest of the states lies in shells that aren't named, such as most elements' outer s, or in no orbital, as between the atoms. Most metals' empty p shells aren't projected on, so their neighbours' counts and shares take in part of that weight.", "The d shell of La is wide enough to take in part of the neighbours' states, so its weight in the filled states can be too high.", "The f shell of La is empty in the free atom, so its count is mixed in from other states, and its weight in the filled states depends much on the projection.", "The remaining notes are on the crystal's structure and ground state.", "A real form can lie above another if it is made at high pressure or temperature. DFT can also misrank two forms, as r²SCAN puts rutile above anatase, and hcp Co above bcc.", "r²SCAN can choose the wrong magnetic order, or give one to a crystal that really has none."], "caution": "The crystal's structure or ground state is in some doubt; see the notes after the results.", "structure": {"cell": {"a": 3.841}, "sites": [["La", "1a", 0, 0, 0], ["Cu", "1b", 0.5, 0.5, 0.5], ["O", "3c", 0, 0.5, 0.5]], "relaxed_in": "r²SCAN", "starting_structure": "a measured one from the Crystallography Open Database"}, "values": {"filled_shells": {"La 5d": {"electrons_per_atom": 1.1, "centre_eV": -3.21, "lower_mark_eV": -5.5, "upper_mark_eV": -1.6}, "La 4f": {"electrons_per_atom": 0.2, "centre_eV": -2.29, "lower_mark_eV": -5.1, "upper_mark_eV": -1.2}, "Cu 3d": {"electrons_per_atom": 8.9, "centre_eV": -3.8, "lower_mark_eV": -5.9, "upper_mark_eV": -1.5}, "O 2p": {"electrons_per_atom": 4.9, "centre_eV": -2.99, "lower_mark_eV": -5.8, "upper_mark_eV": -1.1}}, "shares_within_0.3_eV_of_the_valence_band_top_percent": {"O 2p": 70, "Cu 3d": 26, "the rest": 3}, "shares_within_0.3_eV_of_the_conduction_band_bottom_percent": {"Cu 3d": 54, "O 2p": 33, "La 4f": 1, "the rest": 11}, "shares_of_the_highest_filled_state_percent": {"O 2p": 71, "Cu 3d": 25, "the rest": 3}, "shares_of_the_lowest_empty_state_percent": {"Cu 3d": 58, "O 2p": 27, "La 4f": 1, "the rest": 14}}, "ground_state": {"method": "r²SCAN", "program": "our DFT code", "energy_above_hull_meV_per_atom": 18, "magnetic_order": "antiferromagnetic"}, "notes_on_the_results": {"notes": ["The remaining notes are on the crystal's structure and ground state.", "The crystal's relaxation began in space group P4/mmm with 5 atoms in the primitive cell, and ended within 0.03 Å of the higher symmetry of space group Pm-3m.", "The crystal lies 18 meV per atom above another structure of this formula, a measured one (COD 1551940) in space group R-3c.", "Without a U, the gap in r²SCAN of a compound with moments on an open d shell can be several times too narrow."]}, "run_times": {"this_property": ["Our DFT code, r²SCAN single point with density of states (10 atoms, 8×8×8 k-mesh, 15×15×15 k-mesh for the density of states, spin-polarised): 17 s on 16 vCPUs (AMD EPYC)."]}}